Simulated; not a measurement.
{"formula": "Y4Te3S4", "space_group": "C2/m", "property": "Seebeck coefficient against doping and temperature", "of": {"carriers": "holes"}, "method": {"name": "Boltzmann equation at a constant relaxation time, on r²SCAN's bands with spin–orbit coupling and without rVV10", "program": "The DFT code and BoltzTraP2 26.3.1", "known_error": "In our only tests with gaps over 1 eV in r²SCAN, on three oxides and TiCoSb, whose gaps reach 2.2 eV, it fell short of all 14 measured coefficients, typically by a third."}, "notes": ["BoltzTraP2 interpolated the bands from 567 k-points that symmetry leaves distinct, and misses further points near the edges by about 1 meV.", "Each mass is that of one parabolic band with as many holes and the same conductivity or Seebeck coefficient.", "The values without an axis are for grains of all orientations side by side. In so low a symmetry the axes are the conductivity's principal ones, which are found anew at each doping and temperature.", "While one sign of carrier conducts, the coefficient depends on how the relaxation time changes with energy, and not on its length. The second set of values has scattering in proportion to the density of states, which in doped crystals missed measurements by more, nearly always falling short, and sometimes had the wrong sign.", "The highest power factor is sought among the dopings of 10¹⁷ to 10²¹ per cm³ that give the coefficient the carriers' own sign, and leave the Fermi level within 0.5 eV of the gap.", "Doping only moves the Fermi level in the static crystal's bands, which is crude at 10²¹ per cm³. Phonon drag and polarons are left out, and whether the crystal can be so doped or so heated isn't calculated.", "The remaining notes are on the crystal's structure and ground state.", "The gap in r²SCAN+rVV10 is typically 20 to 30% too narrow, by our tests."], "caution": "Some of these results are doubtful; see the notes after them.", "values": {"net_doping_per_cm3": [1e+18, 1e+19, 1e+20, 1e+21], "seebeck_coefficient_microvolt_per_K": {"300 K": [608, 411, 222, 73], "600 K": [694, 496, 299, 109], "900 K": [726, 530, 332, 133]}, "seebeck_coefficient_with_scattering_by_density_of_states_microvolt_per_K": {"300 K": [530, 333, 146, 15], "600 K": [631, 433, 237, 62], "900 K": [677, 484, 287, 97]}, "seebeck_coefficient_by_axis_microvolt_per_K": {"best conducting": {"300 K": [593, 396, 205, 75], "600 K": [675, 477, 281, 114], "900 K": [723, 527, 330, 133]}, "second": {"300 K": [622, 425, 236, 54], "600 K": [702, 504, 306, 89], "900 K": [719, 524, 325, 125]}, "third": {"300 K": [632, 436, 254, 112], "600 K": [728, 530, 333, 136], "900 K": [750, 552, 354, 150]}}, "conductivity_over_relaxation_time_1e18_per_ohm_m_s": {"300 K": [0.028, 0.27, 2.6, 16], "600 K": [0.017, 0.17, 1.6, 12], "900 K": [0.011, 0.11, 1.1, 8.8]}, "conductivity_over_relaxation_time_by_axis_1e18_per_ohm_m_s": {"best conducting": {"300 K": [0.044, 0.43, 3.9, 21], "600 K": [0.022, 0.22, 2.1, 15], "900 K": [0.015, 0.15, 1.4, 11]}, "second": {"300 K": [0.029, 0.29, 2.8, 19], "600 K": [0.02, 0.2, 1.9, 13], "900 K": [0.014, 0.14, 1.3, 9.8]}, "third": {"300 K": [0.0097, 0.096, 0.92, 8.5], "600 K": [0.0077, 0.077, 0.76, 6.7], "900 K": [0.006, 0.06, 0.59, 5.2]}}, "undoped_seebeck_coefficient_microvolt_per_K": {"900 K": -692}, "undoped_seebeck_coefficient_with_scattering_by_density_of_states_microvolt_per_K": {"900 K": -848}, "undoped_seebeck_coefficient_by_axis_microvolt_per_K": {"best conducting": {"900 K": -895}, "second": {"900 K": 790}, "third": {"900 K": 444}}, "undoped_conductivity_over_relaxation_time_1e18_per_ohm_m_s": {"900 K": 0.0011}, "undoped_conductivity_over_relaxation_time_by_axis_1e18_per_ohm_m_s": {"best conducting": {"900 K": 0.0028}, "second": {"900 K": 0.00027}, "third": {"900 K": 0.00014}}, "undoped_carriers_of_each_sign_per_cm3": {"900 K": 1.6e+16}, "fermi_level_below_the_valence_band_top_eV": {"300 K": [-0.12, -0.06, 0.01, 0.1], "600 K": [-0.31, -0.19, -0.07, 0.07], "900 K": [-0.52, -0.34, -0.16, 0.04]}, "conductivity_mass_in_electron_masses": {"300 K": [1.0, 1.0, 1.1, 1.7], "600 K": [1.7, 1.7, 1.8, 2.4], "900 K": [2.5, 2.5, 2.5, 3.2]}, "seebeck_mass_in_electron_masses": {"300 K": [2.4, 2.4, 2.5, 2.5], "600 K": [2.4, 2.4, 2.3, 2.0], "900 K": [2.1, 2.1, 2.0, 1.7]}, "highest_power_factor_over_relaxation_time_1e10_W_per_m_K2_s": {"300 K": 14, "600 K": 19, "900 K": 19}, "doping_at_that_power_factor_per_cm3": {"300 K": 3e+20, "600 K": 4e+20, "900 K": 5e+20}, "seebeck_coefficient_at_that_power_factor_microvolt_per_K": {"300 K": 156, "600 K": 187, "900 K": 197}, "gap_of_these_bands_eV": 1.61}, "structure": {"cell": {"a": 6.714, "b": 13.805, "c": 6.7, "beta": 103.14}, "sites": [["Y", "8j", 0.2397, 0.3392, 0.7442], ["Te", "2a", 0, 0, 0], ["Te", "4i", 0.3674, 0, 0.6345], ["S", "4g", 0, 0.2826, 0], ["S", "4h", 0, 0.2115, 0.5]], "relaxed_in": "r²SCAN+rVV10", "starting_structure": "a calculated one, made by putting other elements into a structure from the Materials Project or the Crystallography Open Database and relaxing it with the learned potential PET-OMat"}, "ground_state": {"method": "r²SCAN+rVV10", "program": "dft", "energy_above_hull_meV_per_atom": 0, "magnetic_order": "none"}, "notes_on_the_results": {"notes": ["The bands have a gap of 1.61 eV, against a gap of 1.67 eV without spin–orbit coupling.", "Within 0.3 eV of their top, the valence bands have maxima at a point near k = (0, 0.4, 0.5) (2 valleys), at the zone-boundary point k = (0.5, 0.5, 0) (2 valleys) and at a point near k = (0.43, 0, −0.47) (2 valleys, 0.07 eV lower). Here k is in the reciprocal axes of the conventional cell. Valleys with a barrier of under 15 meV between them count as one.", "The undoped values hang on the gap, and the coefficient above all on the assumption that electrons and holes have the same relaxation time. At 900 K they hold only for a perfect crystal, since a real one's defects can outnumber so few carriers. At 900 K the coefficient can be tens of μV/K off, since the sums count no state over 18 kT from the Fermi level. At 300 and 600 K the gap is too wide for the sums to give them."]}, "run_times": {"this_property": ["r²SCAN single point, 2 runs (11 atoms): 6 s (36 k-points) and 21 s (135 k-points) on 4 vCPUs (AMD EPYC).", "r²SCAN single point with band energies (11 atoms, 36 k-points, bands at 80 k-points): 9 s on 16 vCPUs (AMD EPYC).", "r²SCAN single point with band energies (11 atoms, 36 k-points, bands at 36 k-points): 12 s on 4 vCPUs (AMD EPYC).", "r²SCAN+SOC single point with band energies, 4 runs (11 atoms, 36 k-points): from 19 s (bands at 36 k-points) to 1.9 min (bands at 267 k-points) on 16 vCPUs (Intel Xeon), summing to 4.2 min.", "BoltzTraP2, band interpolation and Boltzmann transport (11 atoms, 9 bands, 567 irreducible k-points): 20 s on 4 vCPUs (AMD EPYC).", "BoltzTraP2, band interpolation and search for valleys (11 atoms, 9 bands, 567 irreducible k-points): 16 s on 4 vCPUs (AMD EPYC).", "Together these used 75 vCPU-minutes."]}}